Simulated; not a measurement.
{"fragment": "Cp", "formula": "C5H5", "abbreviations": {"Cp": "cyclopentadienyl, C5H5"}, "face": "IrAl(110)", "about": "Part of a network of reactions for the thermal atomic layer deposition of IrAl on itself. The slab was cut from the crystal at rev-vdW-DF2's lattice (a = 3.006 Å), and is 6.5 Å thick, with its lowest 50% of atoms held and Al and Ir outermost. In rev-vdW-DF2 it had the lowest surface energy, by only 1 to 3%, of 8 endings of 5 low-index faces that aren't polar, each in its smallest cell, at chemical potentials midway between those of the film's equilibria with its two neighbouring solids. In rev-vdW-DF2's tests of this slab with Cl, CO and an adatom, a finer k-mesh than the energies' moved an energy of adsorption by up to 0.04 eV (2.2%), a wider cell (where the site was the same) by 0.02 eV (1.0%), and more held layers by 0.08 eV (4.1%), where the percentages are of those energies' mean size.", "method": "Plane-wave PAW DFT. rev-vdW-DF2 made the structures and vibrations, from starts that learned potentials proposed, and r²SCAN+rVV10, optB88-vdW and RPBE are single points on those structures. optB88-vdW is close kin to rev-vdW-DF2, so their agreement shows little, and RPBE has no dispersion, so it binds large fragments too weakly. A star marks what is adsorbed. Each fragment is alone in its cell on a clean face, where a film that grows is crowded and rough. Energies are electronic, with no zero-point energy unless they say so. The slab is Al32Ir32, with its lowest 32 atoms held, in a cell of 1.02 nm² by 22.5 Å, with a dipole correction. Its k-mesh is 2×2 shifted for structures and 3×3 for energies, which are extrapolated from a Gaussian smearing of 0.2 eV. Each energy had a search for lower electronic states. rev-vdW-DF2's also tested for a magnet, and the other methods have spin only where it found one. Free molecules and solids were relaxed in rev-vdW-DF2 too, in cells and meshes of their own, and each method has one cutoff for them and the slab. Atoms count as bonded within 1.22 times the sum of their covalent radii plus 0.1 Å, and hollows of different stacking aren't told apart. Wavenumbers are with the slab held still, so by the reduced mass the stretch of a bond to one of its atoms is too low, by up to about half where that atom is much the lighter.", "search": "The learned potential PET-MAD relaxed 112 starts, which were made by docking it at random sites. It then tried 96 changes to the lowest. Another learned potential relaxed 144 more starts. DFT relaxed 4 of the proposed structures.", "known_errors": ["Against 9 binding energies of H, O and small molecules on Ru, Rh and Ir, derived from measurements, the mean absolute error was 0.33 eV (29% of the mean size) in rev-vdW-DF2, 0.49 (43%) in r²SCAN+rVV10, 0.33 (29%) in optB88-vdW and 0.29 (25%) in RPBE. In rev-vdW-DF2, all of them were too strong. RPBE's error is mostly that of NH₃ and two alkanes, which it binds too weakly or not at all. In rev-vdW-DF2, 7 differences between them of over 0.2 eV (0.61 on average) were 25% off, and 100% had the right sign. So rev-vdW-DF2 missed our pass mark (0.2 eV and 25%, with differences under 50% off and 85% right in sign). Trends between faces are barely tested. No measured case had a halogen, a precursor or a large ligand, or was on Mo or a compound.", "A random 75 early fragments were searched again, about three times as hard and from another seed. In rev-vdW-DF2 that found a state over 0.1 eV lower (3% of a mean formation energy) in 6 of them, by at most 0.8 eV. The larger ones among them had had about 50 to 65 starts on PET-MAD, where later ones have 112."], "first_starts_that_became_something_else_on_PET-MAD": {"cyclo[CCCHCHCH]* + 2 H*": 1, "cyclo[CCHCHCHCH]* + H*": 1}, "formation_energy_eV": {"reaction": "5 CH4(g) → (Cp)* + 7.5 H2(g)", "rev-vdW-DF2": 4.71, "r²SCAN+rVV10": 5.29, "optB88-vdW": 4.82, "RPBE": 6.36, "range": "1.65 eV, 31% of their mean size (0.58 eV without RPBE)", "signs": "agree"}, "in_rev-vdW-DF2": {"bonded": "C to 1 Ir (×3); C to 1 Al", "bonds_to_the_slab_Å": {"C1–Ir(s)": [2.27], "C3–Ir(s)": [2.22], "C7–Al(s)": [2.54], "C9–Ir(s)": [2.29]}, "own_bonds_Å": {"C1–C3": 1.5, "C3–C5": 1.47, "C5–C7": 1.38, "C1–C9": 1.44, "C7–C9": 1.47}, "bader_charge_e": -0.39, "bader_charges_e": {"C1": -0.14, "C3": -0.1, "C5": -0.12, "C7": -0.17, "C9": -0.11}, "work_function_eV": {"clean": 5.22, "with_it": 4.51}, "d_band_centre_of_the_bonded_atoms_when_clean_eV": -1.69, "largest_move_of_a_slab_atom_Å": 0.17, "wavenumbers_cm-1": "94 95 143 205 308 343 568 605 743 755 795 827 830 873 898 938 955 1012 1035 1078 1228 1247 1310 1340 1452 3036 3047 3090 3103 3123", "poses_and_their_eV_above_it_on_the_structures_mesh": [["C to 1 Ir (×3); C to 1 Al", 0.0], ["C to 1 Al; C to 1 Ir (×3)", 0.0], ["C to 1 Ir (×4); C to 1 Al", 0.03]], "structure_Å": "C1 0.00 0.00 1.94; H2 0.96 -0.38 2.30; C3 -1.22 -0.86 2.00; H4 -1.15 -1.81 2.54; C5 -2.30 0.06 2.40; H6 -3.32 -0.25 2.61; C7 -1.84 1.36 2.44; H8 -2.43 2.24 2.70; C9 -0.40 1.37 2.12; H10 0.27 2.15 2.50; Ir(s) 0.14 1.03 -0.08; Ir(s) -1.56 -1.36 -0.13; Al(s) -2.53 1.11 0.01"}, "run_times": ["a search for a fragment's poses with the learned potential PET-MAD (74 atoms): 405 s on 16 vCPUs (AMD EPYC).", "relaxations with a learned potential, and not DFT (74 atoms): 12 s on one shared H100.", "rev-vdW-DF2 relaxation of a slab, 5 runs (64 to 74 atoms): 18 to 158 s each on 16 vCPUs (AMD EPYC, Intel Xeon).", "rev-vdW-DF2 single point on a slab, with a search for lower electronic states, 4 runs (64 to 74 atoms): 18 to 577 s each on 16 vCPUs (AMD EPYC, Intel Xeon).", "r²SCAN+rVV10 single point on a slab, with a search for lower electronic states, 2 runs (64 to 74 atoms): 67 to 133 s each on 16 vCPUs (AMD EPYC).", "optB88-vdW single point on a slab, with a search for lower electronic states, 2 runs (64 to 74 atoms): 24 to 34 s each on 16 vCPUs (AMD EPYC).", "RPBE single point on a slab, with a search for lower electronic states, 2 runs (64 to 74 atoms): 18 to 33 s each on 16 vCPUs (AMD EPYC).", "rev-vdW-DF2 force constants of an adsorbate by finite differences in the DFT code, 2 runs (74 atoms): 363 to 391 s each on 16 vCPUs (AMD EPYC, Intel Xeon)."]}